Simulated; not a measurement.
{"formula": "Gd3Os4Ge13", "space_group": "Pm-3n", "property": "Bader charges", "method": {"name": "r²SCAN, with Bader's analysis of the density", "program": "our DFT code", "known_error": "In our tests on over 100 crystals, our DFT code's and VASP's mean charges of an element differed by 0.01 e in the median, and by about 0.3 e at most, in perchlorates, where our DFT code's match a calculation with all the electrons."}, "notes": ["Sites are numbered by element in the order of the structure's list, and are given only where an element's atoms differ by 0.05 e or more.", "A Bader charge is not an oxidation state: in a salt it's usually smaller, and in an alloy it also counts how the atoms share the space.", "Our own script averages the atoms' charges, and gives any maximum of the density on a bond between two like atoms of a non-metal or metalloid to those atoms.", "Electrons between the atoms, as in an electride, count as an atom's unless the density has a maximum there.", "The values leave out spin–orbit coupling.", "The remaining notes are on the crystal's structure and ground state.", "r²SCAN can choose the wrong magnetic order in a metal."], "caution": "The crystal's structure or ground state is in some doubt; see the notes after the results.", "values": {"mean_charges_e": {"Gd": 1.63, "Os": -0.98, "Ge": -0.08}, "charges_of_unlike_sites_e": {"Ge1": -0.21, "Ge2": -0.07}, "mean_basin_volumes_Å3": {"Gd": 17.0, "Os": 20.4, "Ge": 18.4}}, "structure": {"cell": {"a": 9.054}, "sites": [["Gd", "6c", 0.25, 0, 0.5], ["Os", "8e", 0.25, 0.25, 0.25], ["Ge", "2a", 0, 0, 0], ["Ge", "24k", 0, 0.1442, 0.294]], "relaxed_in": "r²SCAN", "starting_structure": "a calculated one from the Materials Project"}, "ground_state": {"method": "r²SCAN", "program": "our DFT code", "energy_above_hull_meV_per_atom": 44, "magnetic_order": "antiferromagnetic", "kind_of_order_is_decided_in_this_method": false}, "notes_on_the_results": {"notes": ["The remaining notes are on the crystal's structure and ground state.", "The magnetic order is undecided, since the lowest states are too close to rank with confidence."]}, "run_times": {"this_property": ["Our DFT code, r²SCAN single point with Bader charges (40 atoms, 128 k-points, spin-polarised): 9.4 min on 16 vCPUs (Intel Xeon)."]}}